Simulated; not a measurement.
{"fragment": "C2H5", "formula": "C2H5", "covered_by": "hfac*, 2 in the cell, or 1.3 a nm²", "abbreviations": {"hfac": "hexafluoroacetylacetonate, C5HO2F6"}, "face": "Rh(111)", "about": "Part of a network of reactions for the thermal atomic layer deposition of Rh on itself. The slab was cut from the crystal at rev-vdW-DF2's lattice (a = 3.811 Å), and is 6.6 Å thick, with its lowest 50% of atoms held. In rev-vdW-DF2's tests of this slab with Cl, CO and an adatom, a finer k-mesh than the energies' moved an energy of adsorption by up to 0.01 eV (0.6%), a wider cell (where the site was the same) by 0.04 eV (2.1%), and more held layers by 0.06 eV (3.0%), where the percentages are of those energies' mean size. The clean slab has no moment in rev-vdW-DF2, but r²SCAN+rVV10 has a magnetic state that is 3 meV an atom lower, which isn't used.", "method": "Plane-wave PAW DFT in our DFT code. rev-vdW-DF2 made the structures and vibrations, from starts that learned potentials proposed, and r²SCAN+rVV10, optB88-vdW and RPBE are single points on those structures. optB88-vdW is close kin to rev-vdW-DF2, so their agreement shows little. RPBE has no dispersion, so it binds large fragments too weakly, to the slab and to each other. A star marks what is adsorbed. Energies are electronic, with no zero-point energy unless they say so. PET-MAD ran with D3 dispersion. The slab is Rh100, with its lowest 50 atoms held, in a cell of 1.57 nm² by 25 Å, with a dipole correction. Its k-mesh is 2×2 shifted for structures and 3×3 for energies, which are extrapolated from a Gaussian smearing of 0.2 eV. Each energy had a search for lower electronic states. rev-vdW-DF2's also tested for a magnet, and the other methods have spin only where it found one. In a bond or a structure the slab's atoms are marked (s) and the layer's (l), and z is from the slab's highest atom under the layer alone. Atoms count as bonded within 1.22 times the sum of their covalent radii plus 0.1 Å, and hollows of different stacking aren't told apart. Wavenumbers are with the slab held still, so by the reduced mass the stretch of a bond to one of its atoms is too low, by up to about half where that atom is much the lighter. The layer is held still too, so the stretch of a heavy atom's bond to one of its light atoms can be several times too low. The layer's copies are spectators, and whatever the equation names is added to them. Every structure has that same count, which stay whole on the slab but are arranged anew, and its energy is taken against the layer alone, as its own search arranged it, which needn't be the lowest way. What is added can squeeze the spectators into the rest of a small cell, which can cost more than on a wide face at this coverage. Only a metal atom that is added, bare or in a complex, may bond to spectators, and not if one of its ligands is their like. Any other bond to one counts as another species, and so as another step. Whether such a layer would form, or last at a process's temperature, isn't tested here.", "the_layer_alone_in_rev-vdW-DF2": {"copies_by_their_bonds": {"C to 1 Rh (×3); O to 1 Rh; O to 2 Rh": 2}}, "known_errors": ["Against 9 binding energies of H, O and small molecules on Ru, Rh and Ir, derived from measurements, the mean absolute error was 0.33 eV (29% of the mean size) in rev-vdW-DF2, 0.49 (43%) in r²SCAN+rVV10, 0.33 (29%) in optB88-vdW and 0.29 (25%) in RPBE. In rev-vdW-DF2, all of them were too strong. RPBE's error is mostly that of NH₃ and two alkanes, which it binds too weakly or not at all. In rev-vdW-DF2, 7 differences between them of over 0.2 eV (0.61 on average) were 25% off, and 100% had the right sign. So rev-vdW-DF2 missed our pass mark (0.2 eV and 25%, with differences under 50% off and 85% right in sign). Trends between faces are barely tested. No measured case had a halogen, a precursor or a large ligand, or was on Mo or a compound.", "That check is of clean faces. Among spectators only two values were checked, water's binding among O on Ru and CO's barrier to burning among O on Rh (with 0.44 of a layer, against the measured 0.5), and the mean absolute error was 0.18 eV (20% of the mean size) in rev-vdW-DF2, 0.33 (37%) in r²SCAN+rVV10, 0.18 (21%) in optB88-vdW and 0.27 (30%) in RPBE. These are too few for a pass.", "A lower arrangement may exist. A fragment that is no step's reactant has seldom had such a start.", "Of 161 random states and tops on covered faces, a search twice as long from another seed found one lower by over 0.1 eV for 29 (18%), by 1.12 eV at most, and only a higher one for 25. It found one for 1 of the 2 that had none.", "In 14 random cases with no spin in the narrower cells, VASP's r²SCAN+rVV10 gave the saddles' heights over their two ends within 0.008 eV of this program's on average (1.0% of their mean size), and 0.04 eV at worst."], "search": "The learned potential PET-MAD relaxed 73 starts, and then 32 changes to the lowest. Some were set aside, as it bonded to a spectator (3 starts); it broke up (2 starts). Another learned potential relaxed the lowest again. DFT relaxed 3 of the proposed structures.", "reaction": "2 CH4(g) → C2H5* + 1.5 H2(g)", "its_energy_eV": {"covered": {"rev-vdW-DF2": 0.77, "r²SCAN+rVV10": 0.76, "optB88-vdW": 0.69, "RPBE": 1.7, "range": "1.01 eV, 103% of their mean size (0.08 eV without RPBE)", "signs": "agree"}, "clean": {"rev-vdW-DF2": 0.95, "r²SCAN+rVV10": 0.95, "optB88-vdW": 0.91, "RPBE": 1.75}}, "rise_from_the_clean_face_eV": {"rev-vdW-DF2": -0.18, "r²SCAN+rVV10": -0.18, "optB88-vdW": -0.22, "RPBE": -0.04, "range": "0.18 eV, 116% of their mean size (0.04 eV without RPBE)", "signs": "agree"}, "in_rev-vdW-DF2": {"bonded": "C to 1 Rh", "bonded_on_the_clean_face": "C to 1 Rh", "bonds_to_the_slab_Å": {"C1–Rh(s)": [2.1]}, "own_bonds_Å": {"C1–H2": 1.1, "C1–H3": 1.1, "C1–C4": 1.51, "C4–H5": 1.11, "C4–H6": 1.11, "C4–H7": 1.11}, "bader_charge_e": -0.01, "bader_charges_e": {"C1": -0.11, "H2": 0.03, "H3": 0.02, "C4": 0.02, "H5": 0.03, "H6": -0.0, "H7": -0.0}, "work_function_eV": {"the_layer_alone": 5.93, "with_it": 5.73}, "wavenumbers_cm-1": "46 78 126 211 259 430 616 852 890 993 1088 1180 1333 1375 1387 1405 2831 2878 2909 2928 2983", "to_the_nearest_spectators_Å": ["H2–F(l) 2.77", "C4–F(l) 3.32"], "structure_Å": "C1 0.00 0.00 1.98; H2 -0.90 -0.56 2.28; H3 0.89 -0.57 2.28; C4 0.01 1.40 2.55; H5 0.02 1.38 3.65; H6 -0.89 1.98 2.26; H7 0.90 1.98 2.24; Rh(s) 0.01 -0.05 -0.11; F(l) -3.45 0.48 2.57; F(l) -0.22 4.71 2.55"}, "notes": ["Some of the clean face's values are from a cell of another width."], "run_times": ["a search for a fragment's layers with the learned potential PET-MAD (184 atoms): 4,902 s on 16 vCPUs (AMD EPYC).", "anneals by molecular dynamics, and relaxations with a learned potential, and not DFT (128 atoms): 99 s on one shared H100.", "relaxations with a learned potential, and not DFT, 2 runs (128 to 135 atoms): 1 to 2 s each on one shared H100.", "rev-vdW-DF2 relaxation of a slab in our DFT code, 7 runs (128 to 135 atoms): 257 to 428 s each on 16 vCPUs (AMD EPYC).", "rev-vdW-DF2 single point on a slab in our DFT code, with a search for lower electronic states, 4 runs (128 to 135 atoms): 104 to 2,424 s each on 16 vCPUs (AMD EPYC, Intel Xeon).", "a search for a fragment's poses with the learned potential PET-MAD (107 atoms): 349 s on 16 vCPUs (AMD EPYC).", "a search for a fragment's poses among spectators with the learned potential PET-MAD (135 atoms): 556 s on 16 vCPUs (AMD EPYC).", "r²SCAN+rVV10 single point on a slab in our DFT code, with a search for lower electronic states, 2 runs (128 to 135 atoms): 504 to 762 s each on 16 vCPUs (AMD EPYC, Intel Xeon).", "optB88-vdW single point on a slab in our DFT code, with a search for lower electronic states, 2 runs (128 to 135 atoms): 540 to 548 s each on 16 vCPUs (Intel Xeon).", "RPBE single point on a slab in our DFT code, with a search for lower electronic states, 2 runs (128 to 135 atoms): 91 to 124 s each on 16 vCPUs (AMD EPYC).", "rev-vdW-DF2 force constants of an adsorbate by finite differences in our DFT code, 2 runs (135 atoms): 666 to 977 s each on 16 vCPUs (AMD EPYC)."]}